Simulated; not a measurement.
{"formula": "Hf3N4", "space_group": "I-43d", "property": "relaxed structure and ground state", "method": {"name": "vdW-DF3-opt2", "program": "VASP 6.6.1", "in_general": "The crystal is relaxed with density functional theory in VASP, a plane-wave PAW code, using vdW-DF3-opt2, a nonlocal van der Waals functional, with spin. DFT starts from a learned potential's guess (PET-MAD or PET-OMat) where that lies near the starting structure, and from the starting structure too where the guess goes far. A few collinear magnetic orders are tried wherever a moment survives, and the relaxation keeps the starting symmetry unless such an order lowers it. All this is at 0 K, for perfectly ordered crystals, without zero-point energy, spin–orbit coupling or a Hubbard U. VASP gives the energies, forces and stresses, and our own optimiser moves the atoms and the cell, with the stress corrected for the finite cutoff."}, "values": {"volume_Å3_per_atom": 10.64, "density_g_per_cm3": 13.18, "formation_energy_eV_per_atom": -1.797, "band_gap_eV": 1.08, "least_direct_gap_eV": 1.08, "magnetic_order": "none"}, "structure": {"cell": {"a": 6.679}, "sites": [["Hf", "12a", 0.375, 0, 0.25], ["N", "16c", 0.0693, 0.0693, 0.0693]], "relaxed_in": "vdW-DF3-opt2", "starting_structure": "a measured one from the Crystallography Open Database", "before_relaxation": {"space_group": "I-43d", "cell": {"a": 6.701}, "sites": [["Hf", "12a", 0.375, 0, 0.25], ["N", "16c", 0.063, 0.063, 0.063]]}}, "measured": ["Measured at an unlisted temperature: a = 6.701 Å (Zerr et al., Nature Materials, 2003; COD 1533300). That crystal was made under high pressure. The relaxed volume is 1.0% smaller. In the measured cell, the relaxed fractional coordinates put every atom within 0.08 Å of its measured place."], "notes_on_the_results": {"notes": ["Relaxed Hf₃N₄: space group I-43d, 14 atoms in the primitive cell, 10.64 Å³ per atom, 13.18 g/cm³", "Neighbours: Hf has 8 N (4 at 2.21 and 4 at 2.42 Å) and 12 Hf (8 at 3.12 and 4 at 3.73 Å). N has 6 Hf (3 at 2.21 and 3 at 2.42 Å).", "Formation energy: −1.797 eV per atom, from hcp Hf (space group P6_3/mmc) and N₂ molecules.", "Magnetism: no moments survive from a start with parallel spins.", "Band gap (vdW-DF3-opt2): 1.08 eV, direct, at Γ."]}, "run_times": {"this_calculation": ["VASP, vdW-DF3-opt2 single point, 2 runs (14 atoms): 43 s (5×5×5 k-mesh) and 62 s (32 k-points, spin-polarised, light settings) on 16 vCPUs.", "The learned potential PET-OMat, finite-difference Hessian to precondition DFT's relaxation (14 atoms): 9 s on 4 vCPUs (AMD EPYC).", "VASP, vdW-DF3-opt2 relaxation (14 atoms, 32 k-points, 4 steps): 2.4 min on 16 vCPUs (Intel Xeon).", "VASP, vdW-DF3-opt2 single point with band energies (14 atoms, 4×4×4 k-mesh, bands at 34 k-points): 77 s on 16 vCPUs (AMD EPYC).", "Together these used 87 vCPU-minutes."]}}